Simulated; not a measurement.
{"formula": "Ba8RhIn2", "space_group": "C2/m", "property": "magnetic moments under pressure", "method": {"name": "r²SCAN, from cells of slightly less and more volume with the shape and atoms relaxed, at 0 K", "program": "dft", "known_error": "In our tests of r²SCAN on three strongly magnetic metals, the net moment's fall with pressure was within 12% of the measured one in two of them, but three times too small in YFe₂, and in 29 crystals whose d ln m/d ln V was 1 or more, another meta-GGA found no magnetic order in half, and typically differed by a factor of two in the rest."}, "notes": ["The remaining notes are on the crystal's structure and ground state.", "r²SCAN can give a metal moments that are too large, or that the real one lacks, and can choose the wrong order."], "caution": "The crystal's structure or ground state is in some doubt; see the notes after the results.", "structure": {"cell": {"a": 25.916, "b": 4.677, "c": 9.314, "beta": 92.8}, "sites": [["Ba", "4i", 0.1072, 0, 0.5207], ["Ba", "4i", 0.1177, 0, 0.0026], ["Ba", "4i", 0.2604, 0, 0.2752], ["Ba", "4i", 0.4898, 0, 0.7845], ["Rh", "2a", 0, 0, 0], ["In", "4i", 0.3421, 0, 0.718]], "relaxed_in": "r²SCAN", "starting_structure": "a calculated one from the Alexandria database"}, "values": {"log_moment_slope_with_log_volume": -0.66, "hydrostatic_bulk_modulus_GPa": 9.6}, "ground_state": {"method": "r²SCAN", "program": "dft", "energy_above_hull_meV_per_atom": 51, "magnetic_order": "ferrimagnetic", "kind_of_order_is_decided_in_this_method": false}, "notes_on_the_results": {"notes": ["With 2% less and more volume (steps of 0.02 in ln V), and the shape and atoms relaxed, in the same magnetic order, the pressure changes by +0.21 and −0.18 GPa, which is a bulk modulus of 9.6 GPa. Each 1% of volume changes a by 0.40%, b by 0.13% and c by 0.45%, and the angles too.", "The integral of the spin density's size, which is 0.27 μB per atom, changes by +1.37% when squeezed and by −1.28% when stretched, so d ln m/d ln V is −0.66. The net moment changes by +0.013 and −0.003 μB per formula unit.", "The remaining notes are on the crystal's structure and ground state.", "The magnetic order is undecided, since a rougher run with opposed spins, which are slight within the atomic spheres, ended near or below parallel spins and wasn't followed up.", "In its magnetic order, a distortion shifts atoms by up to 0.09 Å, which is averaged out in the structure that is given."]}, "run_times": {"this_property": ["r²SCAN relaxation in a fixed cell, 9 runs (22 atoms, 135 k-points, spin-polarised): from 3.4 min (3 steps) to 13 min (4 steps) on 16 vCPUs, summing to 73 min."]}}